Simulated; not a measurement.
{"formula": "La2ZnPtO6", "space_group": "R-3", "property": "spin–orbit splittings at the band edges", "method": {"name": "r²SCAN with spin–orbit coupling", "program": "dft", "known_error": "In our tests on 11 semiconductors with no atom heavier than tellurium, r²SCAN's split-off energies were typically 5% under the measured ones (in Carrier and Wei, arXiv:cond-mat/0403409), while its gaps are usually too narrow, and its spin splittings have had only one test against measurement (Sakano et al., arXiv:1205.3005)."}, "notes": ["The bands, and so the gap, were made self-consistent with spin–orbit coupling, with no atom moved.", "The crystal has an inversion, which with time reversal keeps every level twofold, so no band's spins are split.", "Coordinates of k are in the reciprocal axes of the conventional cell.", "The remaining notes are on the crystal's structure and ground state.", "The gap of an oxide of Zn, Cd, In or tetravalent Sn in r²SCAN is often half the real one."], "structure": {"cell": {"a": 5.708, "c": 13.307}, "sites": [["La", "6c", 0, 0, 0.2507], ["Zn", "3a", 0, 0, 0], ["Pt", "3b", 0, 0, 0.5], ["O", "18f", 0.0047, 0.4204, 0.2497]], "relaxed_in": "r²SCAN", "starting_structure": "a calculated one, made by putting other elements into a structure from the Materials Project or the Crystallography Open Database and relaxing it with the learned potential PET-OMat"}, "values": {"r²SCAN_gap_without_the_coupling_eV": 2.2, "r²SCAN_gap_with_the_coupling_eV": 2.19, "valence_top_at": "zone-boundary point k = (0, 0.5, 1)", "conduction_bottom_at": "zone-boundary point k = (0, 0.5, 1)", "valence_spin_splitting_meV": 0, "valence_spin_splitting_coefficient_α_eV_Å": 0, "conduction_spin_splitting_meV": 0, "conduction_spin_splitting_coefficient_α_eV_Å": 0}, "ground_state": {"method": "r²SCAN", "program": "dft", "energy_above_hull_meV_per_atom": 12, "magnetic_order": "none"}, "notes_on_the_results": {"notes": ["Without the coupling, neither edge is a threefold level that lies clear of the other bands, so no split-off energy is given.", "The remaining notes are on the crystal's structure and ground state.", "The crystal lies 12 meV per atom above another structure of this formula, one built by analogy with a form of Pr₂ZnPtO₆, in space group P2_1/c."]}, "run_times": {"this_property": ["r²SCAN+SOC single point with band energies (10 atoms, 4×4×4 k-mesh, with a search for the band edges over many further k-points): 9 s on 16 vCPUs (AMD EPYC)."]}}